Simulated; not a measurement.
{"formula": "Sm2O2(CN2)", "space_group": "P-3m1", "property": "point defect", "of": {"defect": "interstitial H"}, "method": {"name": "HSE06 supercell at one k-point, with the atoms held where r²SCAN left them after a search in PBEsol, and corrected for its size", "program": "VASP 6.6.1, with our DFT code for the band gap and the permittivities, and pydefect 0.10.1 for the correction", "known_error": "Hydrogen's levels were 0.09 eV from measured ones on average in eight semiconductors, though in wide gaps it came out deep where a shallow state is also seen."}, "notes": ["Charges from +1 to −1 were calculated, in a supercell of 63 atoms whose images lie 10.6 Å apart. There, at one mean-value k-point, away from Γ, VASP relaxed eleven defect structures with PBEsol, and then, with r²SCAN, the best at each charge that the defect held. A relaxation stops, often at its first step in the second functional, once it is predicted to gain under 4 meV more in the first or 8 meV in the second, and that gain is counted. One that runs out of steps may have up to 50 meV left. The size correction (after Kumagai and Oba) uses a static permittivity of 10.5 to 12.1 by axis.", "Only its likeliest places were calculated, so a lower one may have been missed. Only the nearest neighbours are listed, so longer bonds may be left out.", "The remaining notes are on the crystal's structure and ground state.", "Sm is calculated as trivalent, with its 4f electrons held in the core, so their moment and levels are left out. Its PAW file is pslibrary's, regenerated with an added f projector that was set by agreement with VASP.", "Sm's empty 4f level may really lie below the conduction band, and narrow the gap.", "The gap in r²SCAN is usually too narrow, unless a real 4f level lies inside it."], "caution": "Some of these results are doubtful; see the notes after them.", "structure": {"cell": {"a": 3.828, "c": 8.269}, "sites": [["Sm", "2d", "1/3", "2/3", 0.3207], ["C", "1a", 0, 0, 0], ["O", "2d", "1/3", "2/3", 0.6031], ["N", "2c", 0, 0, 0.1485]], "relaxed_in": "r²SCAN", "starting_structure": "a calculated one from the Materials Project"}, "values": {"host_band_gap_eV": 5.05, "stable_charges": [1, -1], "transition_levels": [{"charges": "+1/-1", "above_valence_band_eV": 2.88, "below_conduction_band_eV": 2.17}]}, "ground_state": {"method": "r²SCAN", "program": "our DFT code", "energy_above_hull_meV_per_atom": 0, "magnetic_order_without_4f_moments": "none"}, "notes_on_the_results": {"notes": ["VASP then ran HSE06 on three of the defect's structures and on the perfect cell, with the atoms held. Those are the states that were stable in r²SCAN or might become so, and the hybrid hasn't tested any other charge. The valence-band top is the perfect cell's highest level, moved by r²SCAN's step from its k-point to the true top, and the gap of 5.0 eV is HSE06's by our DFT code. The 4f electrons of Sm are held in the core, so any band edge, level or trapping that they would bring is left out.", "As the Fermi level rises through the gap, the defect's charge goes from +1 to −1. (+1/−1) lies 2.88 eV above the valence-band top and 2.17 eV below the conduction-band bottom. It takes more than one electron at once (negative U), and there the charge 0 lies 1.23 eV higher.", "Counting from the valence-band top, the study from r²SCAN's energies, in the same gap, has (+1/−1) at 2.76 eV.", "At a charge of +1, it has 1 O at 0.98 Å. At a charge of −1, it has 6 O at 2.46 Å, 6 Sm at 2.59 Å and 2 N at 2.90 Å.", "HSE06 often makes so wide a gap too narrow, by a few tenths of an eV or, in the widest, by over 2 eV, so levels may lie further from one edge or both than is given, and one just inside the true gap may be missed."]}, "run_times": {"this_property": ["Our DFT code, r²SCAN single point (7 atoms, 108 k-points): 4 s on 4 vCPUs (Intel Xeon).", "Our DFT code, HSE06 single point with band energies (7 atoms, 75 k-points, bands at 2 k-points): 15 s on 16 vCPUs (Intel Xeon).", "Our DFT code, r²SCAN single point with band energies (7 atoms, 243 k-points, bands at 4 k-points): 6 s on 4 vCPUs (Intel Xeon).", "Our DFT code, r²SCAN DFPT Γ-point phonons, permittivity and Born charges with their ground state (7 atoms, 108 k-points, 144-point k-mesh for the field's response in a reduced basis, 400-point k-mesh for the sum of the electric susceptibility): 2.1 min on 4 vCPUs (AMD EPYC).", "pydefect, finite-size charge corrections, 15 runs: 2 to 3 s each on 4 vCPUs, summing to 31 s.", "Its runs, timed or not, include those on the perfect crystal, and the semilocal search for the defect's structures."]}}